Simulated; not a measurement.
{"formula": "LaNbO4", "space_group": "I4_1/a", "property": "relaxed structure and ground state", "method": {"name": "PBE", "program": "dft", "in_general": "The crystal is relaxed with density functional theory in a plane-wave PAW code, using PBE, a GGA functional, with spin. DFT starts from a learned potential's guess (PET-MAD or PET-OMat) where that lies near the starting structure, and from the starting structure too where the guess goes far. A few collinear magnetic orders are tried wherever a moment survives, and the relaxation keeps the starting symmetry unless such an order lowers it. All this is at 0 K, for perfectly ordered crystals, without zero-point energy, spin–orbit coupling, a Hubbard U or long-range dispersion forces."}, "values": {"volume_Å3_per_atom": 14.44, "density_g_per_cm3": 5.67, "formation_energy_eV_per_atom": -3.153, "band_gap_eV": 4.14, "least_direct_gap_eV": 4.23, "magnetic_order": "none"}, "structure": {"origin_choice": 2, "cell": {"a": 5.432, "c": 11.74}, "sites": [["La", "4a", 0, 0.25, 0.125], ["Nb", "4b", 0, 0.25, 0.625], ["O", "16f", 0.1581, 0.0043, 0.71]], "relaxed_in": "PBE", "starting_structure": "a measured one from the Crystallography Open Database", "before_relaxation": {"space_group": "C2/c", "cell": {"a": 7.358, "b": 11.542, "c": 5.216, "beta": 130.93}, "sites": [["La", "4e", 0, 0.1294, 0.25], ["Nb", "4e", 0, 0.6037, 0.25], ["O", "8f", 0.1442, 0.2964, 0.6553], ["O", "8f", 0.2359, 0.4661, 0.1838]]}}, "measured": ["The calculation began from the structure of COD 1525401 (Physica Status Solidi, Sectio A: Applied Research 50, 695, 1978)."], "notes_on_the_results": {"notes": ["Relaxed LaNbO₄: space group I4_1/a, 12 atoms in the primitive cell, 14.44 Å³ per atom, 5.67 g/cm³", "The crystal began in space group C2/c with 12 atoms in the primitive cell, and ended within 0.03 Å of this higher symmetry.", "Neighbours: La has 8 O (4 at 2.52 and 4 at 2.53 Å) [LaO₈ triangular dodecahedron]. Nb has 4 O at 1.88 Å [NbO₄ tetrahedron, angles 106 to 116°]. O has 1 Nb at 1.88 Å and 2 La at 2.52 and 2.53 Å. The shortest La–Nb distance is 3.84 Å, La–La 4.00 Å and Nb–Nb 4.00 Å.", "Formation energy: −3.153 eV per atom, from double hcp La (space group P6_3/mmc), bcc Nb (space group Im-3m) and O₂ molecules.", "Magnetism: no moments survive from a start with parallel spins.", "Band gap (PBE): 4.14 eV, indirect, from a point near k = (0, 0, 0.67) to a point near k = (0.41, 0.52, 0.02). The least direct gap is 4.23 eV, at the zone-boundary point k = (0, 0, 1). Here k is in the reciprocal axes of the conventional cell."]}, "run_times": {"this_calculation": ["PBE single point (12 atoms, 60 k-points, spin-polarised): 5 s on 4 vCPUs (AMD EPYC).", "PBE relaxation, 2 runs (12 atoms, 60 k-points): 14 s (9 steps) and 15 s (7 steps) on 4 vCPUs (Intel Xeon).", "PBE relaxation (12 atoms, 245 k-points, 2 steps): 9 s on 16 vCPUs (AMD EPYC).", "PBE single point with band energies, 3 runs (12 atoms, 60 k-points): from 6 s (bands at 30 k-points) to 9 s (bands at 64 k-points) on 4 vCPUs, summing to 23 s.", "Together these used 6.2 vCPU-minutes."]}}